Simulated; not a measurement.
{"formula": "Ba3Gd4O9", "space_group": "R3", "property": "refractive index and optical absorption", "method": {"name": "r²SCAN by independent particles, moved to HSE06's gap, without excitons, local fields, phonons or spin–orbit coupling", "program": "dft", "known_error": "We have no test on magnets, and in our tests on 54 other crystals with direct gaps over 1.2 eV, it missed the refractive index measured below the gap by 3% on average."}, "notes": ["In a magnet one shift for all transitions is crude, and those within an ion's own shell, which colour many such crystals, are missing. r²SCAN misplaces the f levels of Gd, so the transitions from or to them are unreliable.", "The remaining notes are on the crystal's structure and ground state.", "The gap in r²SCAN is typically 20 to 30% too narrow, by our tests.", "r²SCAN can choose the wrong magnetic order, or give one to a crystal that really has none."], "caution": "The crystal's structure or ground state is in some doubt; see the notes after the results.", "structure": {"cell": {"a": 6.165, "c": 25.827}, "sites": [["Ba", "3a", 0, 0, 0], ["Ba", "3a", 0, 0, 0.1676], ["Ba", "3a", 0, 0, 0.5785], ["Gd", "3a", 0, 0, 0.3024], ["Gd", "3a", 0, 0, 0.4282], ["Gd", "3a", 0, 0, 0.7397], ["Gd", "3a", 0, 0, 0.8661], ["O", "9b", 0.0151, 0.4304, 0.0289], ["O", "9b", 0.0939, 0.759, 0.9174], ["O", "9b", 0.1023, 0.3449, 0.4747]], "relaxed_in": "r²SCAN", "starting_structure": "a calculated one from the Open Quantum Materials Database"}, "values": {"refractive_index_at_long_wavelengths": 1.96, "electronic_permittivity": 3.84, "refractive_index_at_589_nm": 2.0, "refractive_index_at_589_nm_by_polarisation": {"across c": 1.99, "along c": 2.01}, "birefringence_at_long_wavelengths": 0.013, "birefringence_at_589_nm": 0.016, "abbe_number": 35, "onset_of_direct_absorption_at_1_per_μm_eV": 4.75, "onset_above_band_gap_eV": 0.17, "onset_of_direct_absorption_at_10_per_μm_eV": 4.96, "direct_absorption_at_589_nm_per_μm": 0, "efficiency_of_an_ideal_solar_cell_0.5_μm_thick_by_direct_absorption_percent": 0.0}, "ground_state": {"method": "r²SCAN", "program": "dft", "energy_above_hull_meV_per_atom": 33, "magnetic_order": "ferrimagnetic", "kind_of_order_is_decided_in_this_method": false}, "notes_on_the_results": {"notes": ["Every transition is moved up by 1.08 eV, which makes the least direct gap 4.58 eV, as in HSE06. That is also its band gap.", "The transition across r²SCAN's least direct gap, at Γ, is weak: its Kane energy 2|p|²/m is 0.64 eV, as a mean over polarisations (0.00 across c and 1.9 along c). The first transition at that point whose mean Kane energy is 1 eV or more lies 0.66 eV higher.", "Some polarisation reaches 1 per μm at 4.63 eV, and at 4.83 eV all of them do, a spread of 0.20 eV. By axis, it is first reached at 4.83 eV across c and 4.63 eV along c.", "Up to 12 eV, the mean ε₂, smoothed, has peaks of 0.85 at 5.1 eV and 4.7 at 9.0 eV.", "The onsets share the error of HSE06's gap. In our tests on crystals other than halides to which it gave 4 to 6 eV, HSE06 missed 14 measured band gaps by 0.4 eV on average, nearly always too narrow, and 28 edges of absorption by as much, either way.", "The remaining notes are on the crystal's structure and ground state.", "The magnetic order is undecided, since the lowest states are too close to rank with confidence. Its opposed Gd moments are equal, as in an antiferromagnet, and it counts as ferrimagnetic only because no symmetry relates their sites."]}, "run_times": {"this_property": ["HSE06 single point with band energies (16 atoms, 25 k-points, bands at 3 k-points, spin-polarised): 3.1 min on 16 vCPUs (AMD EPYC).", "r²SCAN single point with independent-particle optics, 2 runs (16 atoms, 196 k-points, spin-polarised): 42 s (1 k-point for the optics, 94 empty bands) and 8.5 min (120 empty bands) on 16 vCPUs (AMD EPYC).", "Together these used 3.3 vCPU-hours."]}}